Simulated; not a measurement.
{"formula": "FeRh12B6", "space_group": "Im-3", "property": "magnetocrystalline anisotropy and orbital moments", "method": {"name": "r²SCAN with spin–orbit coupling, by second variation with a local stand-in for r²SCAN's exchange–correlation kernel in the spins' response", "program": "dft", "known_error": "We haven't tested its orbital moments against measurements."}, "notes": ["Orbital moments are means over a site's atoms, within atomic spheres, in second variation, and positive where parallel to the atom's spin.", "The finest k-mesh has 216 points, with 125 empty bands and a smearing of 0.1 eV.", "The remaining notes are on the crystal's structure and ground state.", "r²SCAN puts the magnetic metals Cr, Fe and Co too low in energy beside many of their compounds, so one that has been made can seem unstable, most of all where that element is among its competing phases.", "r²SCAN can give a metal moments that are too large, or that the real one lacks, and can choose the wrong order."], "structure": {"cell": {"a": 7.575}, "sites": [["Fe", "2a", 0, 0, 0], ["Rh", "24g", 0, 0.1815, 0.3073], ["B", "12e", 0.1196, 0, 0.5]], "relaxed_in": "r²SCAN", "starting_structure": "a calculated one from the Alexandria database"}, "values": {"anisotropy_constant_MJ_per_m3": null, "spin_magnetisation_T": 0.4, "orbital_moments_μB": {"spins along a": {"Fe": 0.054, "Rh": 0.014}}}, "ground_state": {"method": "r²SCAN", "program": "dft", "energy_above_hull_meV_per_atom": 54, "magnetic_order": "ferromagnetic"}, "notes_on_the_results": {"notes": ["Spin–orbit coupling is added to the collinear state by second variation. In r²SCAN the spin moments within atomic spheres are Fe 3.55, Rh 0.32 μB.", "The crystal and its order are cubic, so to second order in the coupling no direction is favoured. The fourth-order constant that is left isn't calculated. In a metal it is usually some hundredths of a MJ/m³, but can be much more where an atom has a large orbital moment."]}, "run_times": {"this_property": ["r²SCAN single point with force-theorem magnetic anisotropy (19 atoms, 6×6×6 k-mesh, spin-polarised): 26 s on 16 vCPUs (AMD EPYC)."]}}